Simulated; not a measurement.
{"formula": "C10H8CoN2S2", "space_group": "C2/c", "property": "one free layer's structure and bands, and the energy to peel it off the crystal", "method": {"name": "r²SCAN+rVV10, with HSE06 for the gap that is marked so", "program": "dft", "known_error": "Layers with moments or a Hubbard U are all but untested against measurement, and in our tests of r²SCAN+rVV10 on others its exfoliation energies lay within the wide scatter of measurements for three crystals and 35% under the one measurement for a fourth, the gaps of 11 monolayers were on average a fifth narrower than tunnelling spectra give on a substrate (which itself narrows them), and the ionisation energies of three dichalcogenides were within 0.15 eV of the usual values on a substrate, so that with the narrow gaps their affinities came out 0.4 to 0.6 eV too large, while wide-gap BN's ionisation energy was 1.5 eV too small. Those tests were all without HSE06."}, "notes": ["The gap is called direct or indirect in the zone of the layer's magnetic cell.", "X lies along the layer's a, and Y along its b.", "The layer's values leave out spin–orbit coupling.", "The free layer keeps the order of spins that it has within the crystal, and no other was tried.", "The shortest contact between the crystal's layers is H–H.", "The layer was relaxed with about 14 Å of vacuum between its images, keeping its symmetry, and wasn't tested for distortions or unstable vibrations.", "The space group and the ground state are the bulk crystal's, as are the sizes of the errors in the later notes, though their warnings about the method hold for the layer too.", "The remaining notes are on the crystal's structure and ground state.", "Without a U, the gap in r²SCAN+rVV10 of a compound with moments on an open d shell can be several times too narrow.", "r²SCAN+rVV10 can choose the wrong magnetic order, or give one to a crystal that really has none."], "caution": "Some of these results are doubtful; see the notes after them.", "structure": {"free_layer": {"layer_group_in_its_standard_setting": "c211", "cell": {"a": 11.715, "b": 9.47, "gamma": 90.0}, "columns": ["element", "x", "y", "height_Å", "moment_within_its_sphere_μB"], "atoms": [["N", 0.3701, 0.4005, -0.611, -0.03], ["N", 0.8701, 0.9005, -0.611, 0.03], ["N", 0.1299, 0.9005, 0.611, 0.03], ["N", 0.6299, 0.4005, 0.611, -0.03], ["H", 0.24, 0.5273, -3.358, 0.0], ["H", 0.74, 0.0273, -3.358, 0.0], ["H", 0.4051, 0.3844, -2.631, 0.0], ["H", 0.9051, 0.8844, -2.631, 0.0], ["H", 0.1817, 0.9291, -1.344, 0.0], ["H", 0.6817, 0.4291, -1.344, 0.0], ["H", 0.35, 0.0732, -0.792, 0.0], ["H", 0.85, 0.5732, -0.792, 0.0], ["H", 0.15, 0.5732, 0.792, 0.0], ["H", 0.65, 0.0732, 0.792, 0.0], ["H", 0.3183, 0.4291, 1.344, 0.0], ["H", 0.8183, 0.9291, 1.344, 0.0], ["H", 0.095, 0.8844, 2.631, 0.0], ["H", 0.5949, 0.3844, 2.631, 0.0], ["H", 0.26, 0.0273, 3.358, 0.0], ["H", 0.76, 0.5273, 3.358, 0.0], ["Co", 0.0, 0.779, 0.0, 2.28], ["Co", 0.5, 0.279, 0.0, -2.28], ["C", 0.2545, 0.5087, -2.304, 0.0], ["C", 0.7545, 0.0087, -2.304, 0.0], ["C", 0.3466, 0.4289, -1.903, 0.0], ["C", 0.8466, 0.9289, -1.903, 0.0], ["C", 0.1795, 0.5656, -1.347, 0.0], ["C", 0.6795, 0.0656, -1.347, 0.0], ["C", 0.2013, 0.9549, -0.313, 0.0], ["C", 0.7013, 0.4549, -0.313, 0.0], ["C", 0.2051, 0.5359, -0.003, 0.0], ["C", 0.7051, 0.0359, -0.003, 0.0], ["C", 0.2949, 0.0359, 0.003, 0.0], ["C", 0.7949, 0.5359, 0.003, 0.0], ["C", 0.2987, 0.4549, 0.313, 0.0], ["C", 0.7987, 0.9549, 0.313, 0.0], ["C", 0.3205, 0.0656, 1.347, 0.0], ["C", 0.8205, 0.5656, 1.347, 0.0], ["C", 0.1534, 0.9289, 1.903, 0.0], ["C", 0.6534, 0.4289, 1.903, 0.0], ["C", 0.2455, 0.0087, 2.304, 0.0], ["C", 0.7455, 0.5087, 2.304, 0.0], ["S", 0.0619, 0.664, -1.841, 0.04], ["S", 0.5619, 0.164, -1.841, -0.04], ["S", 0.4381, 0.164, 1.841, -0.04], ["S", 0.9381, 0.664, 1.841, 0.04]], "relaxed_in": "r²SCAN+rVV10"}, "bulk_crystal": {"cell": {"a": 10.443, "b": 10.743, "c": 9.808, "beta": 99.33}, "sites": [["N", "8f", 0.1449, -0.0103, 0.3195], ["H", "8f", 0.0927, 0.4703, 0.4362], ["H", "8f", 0.078, 0.1116, 0.1603], ["H", "8f", 0.2472, 0.2365, 0.7812], ["H", "8f", 0.228, 0.1149, 0.9884], ["Co", "4e", 0, 0.872, 0.25], ["C", "8f", 0.1499, 0.3406, 0.6048], ["C", "8f", 0.1629, 0.4484, 0.527], ["C", "8f", 0.1539, 0.0954, 0.2479], ["C", "8f", 0.2476, 0.3196, 0.7188], ["C", "8f", 0.2361, -0.0295, 0.4314], ["S", "8f", -0.0193, 0.2408, 0.9388]], "relaxed_in": "r²SCAN+rVV10", "starting_structure": "a measured one from the Crystallography Open Database"}}, "values": {"exfoliation_energy_meV_per_Å2": null, "layer_band_gap_eV": null, "layer_spacing_in_the_crystal_Å": 4.84, "shortest_contact_between_layers_Å": 2.48}, "ground_state": {"method": "r²SCAN+rVV10", "program": "dft", "energy_above_hull_meV_per_atom": 228, "magnetic_order": "antiferromagnetic"}, "notes_on_the_results": {"notes": ["The state of the free layer is in doubt, since its cell was still changing at our limit on its steps. So the relaxed layer's figures are unreliable, and none is given as a value. Its structure is given as its runs left it.", "The layer changes its shape when it's freed, with atoms moving by up to 1.5 Å.", "The layer's gap comes out indirect, with its valence top at Y and its conduction bottom at S, but by under 0.1 eV, too little for the method to settle.", "In HSE06, by the DFT code, at the same positions and without spin–orbit coupling, the layer's gap is 3.41 eV. The crystal's gap in HSE06 is 3.22 eV.", "The cell given is the layer's magnetic one, with 2 times the area of its chemical cell.", "The remaining notes are on the crystal's structure and ground state.", "The crystal's relaxation moved far from the starting structure."]}, "run_times": {"this_property": ["r²SCAN+rVV10 single point, 8 runs (spin-polarised): from 42 s (46 atoms, 9 k-points, cell with vacuum) to 69 s (92 atoms, 3×3×3 k-mesh) on 16 vCPUs (AMD EPYC), summing to 7.3 min.", "r²SCAN+rVV10 relaxation in a fixed cell, 12 runs (spin-polarised): from 40 s (46 atoms, 9 k-points, cell with vacuum, 3 steps) to 3.1 min (46 atoms, 9 k-points, cell with vacuum, 18 steps) on 16 vCPUs (AMD EPYC), summing to 19 min.", "r²SCAN+rVV10 single point with band energies, 2 runs (46 atoms, 6 k-points, spin-polarised, cell with vacuum): 2.6 min (bands at 30 k-points) and 2.7 min (bands at 36 k-points) on 16 vCPUs (AMD EPYC).", "HSE06 single point with band energies, 2 runs (bands at 2 k-points, spin-polarised): 1.7 min (92 atoms, 6 k-points) and 2.6 min (46 atoms, 4 k-points, cell with vacuum) on 32 vCPUs (AMD EPYC).", "Together these used 11 vCPU-hours."]}}